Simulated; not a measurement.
{"formula": "Ca5Si2O8(CO3)", "space_group": "P2_1/c", "property": "point defect", "of": {"defect": "Al on Si's site", "site": ["Si", "4e", 0.4434, 0.223, 0.3666]}, "method": {"name": "HSE06 supercell at one k-point, with the atoms held where r²SCAN left them after a search in PBEsol, and corrected for its size", "program": "VASP 6.6.1, with our DFT code for the band gap and the permittivities, and pydefect 0.10.1 for the correction", "known_error": "Only two deep acceptors' levels were checked, which were 0.06 and 0.13 eV deeper than measured; it binds localised holes less deeply than our study in r²SCAN, by up to 2 eV in the widest gaps."}, "notes": ["Only the nearest neighbours are listed, so longer bonds may be left out.", "The remaining notes are on the crystal's structure and ground state.", "The gap in r²SCAN is typically 20 to 30% too narrow, by our tests."], "caution": "Some of these results are doubtful; see the notes after them.", "structure": {"cell": {"a": 14.145, "b": 6.687, "c": 10.456, "beta": 101.35}, "sites": [["Ca", "4e", 0.0445, 0.0608, 0.2602], ["Ca", "4e", 0.111, 0.7418, 0.0323], ["Ca", "4e", 0.3262, 0.0082, 0.1333], ["Ca", "4e", 0.3308, 0.0086, 0.5458], ["Ca", "4e", 0.4264, 0.6599, 0.3595], ["Si", "4e", 0.1044, 0.2497, 0.0266], ["Si", "4e", 0.4434, 0.223, 0.3666], ["C", "4e", 0.2196, 0.6994, 0.3114], ["O", "4e", 0.0305, 0.1617, 0.8991], ["O", "4e", 0.0337, 0.1523, 0.6162], ["O", "4e", 0.1288, 0.7181, 0.2924], ["O", "4e", 0.1653, 0.0686, 0.1095], ["O", "4e", 0.17, 0.0766, 0.4769], ["O", "4e", 0.2638, 0.6974, 0.2141], ["O", "4e", 0.2703, 0.688, 0.4289], ["O", "4e", 0.3887, 0.1667, 0.7349], ["O", "4e", 0.4031, 0.505, 0.8607], ["O", "4e", 0.418, 0.1641, 0.9948], ["O", "4e", 0.4406, 0.7415, 0.1265]], "relaxed_in": "r²SCAN", "starting_structure": "a measured one from the Crystallography Open Database"}, "values": {"host_band_gap_eV": 6.39, "stable_charges": [0, -1], "further_charges_may_be_stable": true, "transition_levels": [{"charges": "0/-1", "above_valence_band_eV": 0.93, "below_conduction_band_eV": 5.46}]}, "ground_state": {"method": "r²SCAN", "program": "our DFT code", "energy_above_hull_meV_per_atom": 0, "magnetic_order": "none"}, "notes_on_the_results": {"notes": ["Charges from +1 to −1 were calculated, in a supercell of 152 atoms whose images lie 12.4 Å apart. There, at one mean-value k-point, away from Γ, VASP relaxed ten defect structures with PBEsol, and then, with r²SCAN, the best at each charge that the defect held. A relaxation stops, often at its first step in the second functional, once it is predicted to gain under 4 meV more in the first or 8 meV in the second, and that gain is counted. One that runs out of steps may have up to 50 meV left. The size correction (after Kumagai and Oba) uses a static permittivity of 8.6 to 11.8 by axis. Of two sites it is on the one that is lowest at a charge of −1, by 0.40 eV in PBEsol. Its other charges were started only there, and on another site its levels may differ.", "VASP then ran HSE06 on two of the defect's structures and on the perfect cell, with the atoms held. Those are the states that were stable in r²SCAN or might become so, and the hybrid hasn't tested any other charge. The valence-band top is the perfect cell's highest level, moved by r²SCAN's step from its k-point to the true top, and the gap of 6.4 eV is HSE06's by our DFT code.", "As the Fermi level rises through the gap, the defect's charge goes from 0 to −1. (0/−1) lies 0.93 eV above the valence-band top and 5.46 eV below the conduction-band bottom. No positive state was found to be stable in the gap (but no starting structure put a second hole into the first one's distortion).", "Counting from the valence-band top, the study from r²SCAN's energies, in the same gap, has (0/−1) at 1.66 eV. That study's energy at a charge of 0 isn't plain r²SCAN's, whose self-interaction tends to spread a carrier. The trapped hole's energy is taken from its orbital, as calculated in the same structure without that carrier.", "At a charge of −1, it has 4 O at 1.74 Å, where Si had 4 O at 1.63 Å. At a charge of 0, with one unpaired electron and 77% of the atoms' spin on one O, it has 4 O at 1.71 to 1.80 Å, where Si had 4 O at 1.63 Å.", "With self-interaction taken out, the study in r²SCAN traps a hole 1.66 eV from the valence-band top, at a charge of 0. Methods can differ by half an eV or more on such a carrier, even on one structure.", "HSE06 often makes so wide a gap too narrow, by a few tenths of an eV or, in the widest, by over 2 eV, so levels may lie further from one edge or both than is given, and one just inside the true gap may be missed."]}, "run_times": {"this_property": ["Our DFT code, r²SCAN single point (76 atoms, 12 k-points): 11 s on 16 vCPUs (AMD EPYC).", "Our DFT code, HSE06 single point with band energies (76 atoms, 9 k-points, bands at 1 k-point): 6.3 min on 32 vCPUs (AMD EPYC).", "Our DFT code, r²SCAN single point with band energies (76 atoms, 30 k-points, bands at 4 k-points): 28 s on 16 vCPUs (AMD EPYC).", "Our DFT code, r²SCAN DFPT Γ-point phonons, permittivity and Born charges with their ground state (76 atoms, 12 k-points, further k-points of its own for the field's response): 6.1 min on 16 vCPUs (AMD EPYC).", "pydefect, finite-size charge corrections, 16 runs: 2 to 3 s each on 4 vCPUs, summing to 39 s.", "Its runs, timed or not, include those on the perfect crystal, and the semilocal search for the defect's structures."]}}